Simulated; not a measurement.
{"formula": "Ti4AgIn5", "space_group": "P4/mmm", "property": "surface energy and work function", "of": {"face": "(1 0 5)", "termination": "Ti4AgIn5, with Ti4AgIn5 at 2.46 Å beneath it as cut"}, "method": {"name": "r²SCAN on a slab", "program": "dft"}, "notes": ["The slab is bare and stoichiometric. A learned potential (PET-OMat) chose its cut and starting positions, from which r²SCAN relaxed it."], "caution": "Some of these results are doubtful; see the notes after them.", "values": {"surface_energy_J_per_m2": null, "work_function_eV": null}, "structure": {"cell": {"a": 3.004, "c": 21.314}, "sites": [["Ti", "2g", 0, 0, 0.1996], ["Ti", "2g", 0, 0, 0.3994], ["Ag", "1a", 0, 0, 0], ["In", "1d", 0.5, 0.5, 0.5], ["In", "2h", 0.5, 0.5, 0.101], ["In", "2h", 0.5, 0.5, 0.2998]], "relaxed_in": "r²SCAN", "starting_structure": "a calculated one from the Alexandria database", "slab": {"atoms": 100, "thickness_A": 12.3, "surface_cell": {"a": 6.01, "b": 26.08, "gamma": 90.0}}}, "ground_state": {"method": "r²SCAN", "program": "dft", "energy_above_hull_meV_per_atom": 27, "magnetic_order": "antiferromagnetic"}, "notes_on_the_results": {"notes": ["The slab, or the cell that it's set against, may not have kept the crystal's state of spins and orbitals. So its figures are unreliable, and none is given as a value.", "The cut breaks 20.4 Ti–In (2.99 to 3.02 Å), 6.4 In–In (3.00 Å), 5.1 Ag–In (3.03 Å), 5.1 Ti–Ti (3.00 Å) and 1.3 Ag–Ag (3.00 Å) bonds per nm², for the two new faces together.", "The remaining notes are on the crystal's structure and ground state.", "Only some starts reach its moments, and DFT often gives such a metal moments that the real one lacks, so this one's may not be real."], "on_the_method": {"known_error": "None applies, since it gives no value."}}, "run_times": {"this_property": ["The learned potential PET-OMat, first guess at the structure, which DFT may not use (20 atoms): 6 s on 4 vCPUs (AMD EPYC).", "The learned potential PET-OMat, screening and relaxations of candidate slabs, 5 runs: from 9 s (at most 96 atoms) to 2.0 min (at most 96 atoms, 7 faces) on 16 vCPUs, summing to 4.7 min.", "r²SCAN relaxation in a fixed cell, 4 runs (spin-polarised, cell with vacuum): from 27 s (20 atoms, 81 k-points, 4 steps) to 20 min (80 atoms, 12 k-points, 6 steps) on 16 vCPUs (Intel Xeon), summing to 31 min.", "r²SCAN relaxation in a fixed cell (80 atoms, 12 k-points, spin-polarised, cell with vacuum, 5 steps): 7.0 min on 32 vCPUs (Intel Xeon).", "r²SCAN single point, 8 runs (spin-polarised): from 69 s (20 atoms, 169 k-points, cell with vacuum) to 22 min (80 atoms, 27 k-points, cell with vacuum) on 16 vCPUs, summing to 60 min.", "r²SCAN single point, with its SCF unconverged, 2 runs (80 atoms, 27 k-points, spin-polarised, cell with vacuum): 2.8 to 5.3 h each on 32 vCPUs (Intel Xeon).", "r²SCAN single point, out of memory (80 atoms, 27 k-points, spin-polarised, cell with vacuum): 5 s on 32 vCPUs (Intel Xeon).", "Together these used 291 vCPU-hours.", "These runs were for 5 cuts of its faces together."]}}